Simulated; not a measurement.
{"formula": "Nd4Zr3TiO14", "space_group": "R-3m", "property": "band gap", "method": {"name": "HSE06, without phonons or spin–orbit coupling", "program": "our DFT code"}, "notes": ["Real 4f levels can lie within the gap, and absorb light below it.", "The remaining notes are on the crystal's structure and ground state.", "Nd is calculated as trivalent, with its 4f electrons held in the core, so their moment and levels are left out. Its PAW file is pslibrary's, regenerated with an added f projector that was set by agreement with VASP."], "structure": {"cell": {"a": 7.503, "c": 18.404}, "sites": [["Nd", "3a", 0, 0, 0], ["Nd", "9d", 0.5, 0, 0.5], ["Zr", "9e", 0.5, 0, 0], ["Ti", "3b", 0, 0, 0.5], ["O", "6c", 0, 0, 0.1256], ["O", "18h", 0.1311, 0.8689, 0.4446], ["O", "18h", 0.1401, 0.8599, 0.6975]], "relaxed_in": "r²SCAN", "starting_structure": "a calculated one from the Materials Project"}, "values": {"band_gap_eV": 4.9, "gap_type": "direct", "valence_top_at": "Γ", "conduction_bottom_at": "Γ", "least_direct_gap_eV": 4.9}, "ground_state": {"method": "r²SCAN", "program": "our DFT code", "energy_above_hull_meV_per_atom": 14, "band_gap_eV": 3.63, "magnetic_order_without_4f_moments": "none"}, "notes_on_the_results": {"on_the_method": {"known_error": "In our tests on 35 oxides of early transition metals to which it gave over 4 eV, HSE06's gap was always wider than the measured one, mostly an edge of absorption, by 1.0 eV on average."}}, "run_times": {"this_property": ["Our DFT code, HSE06 single point with band energies (22 atoms, 16 k-points, bands at 4 k-points): 47 s on 16 vCPUs (AMD EPYC 9R45)."]}}